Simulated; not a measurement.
{"property": "core-level binding energies and their shifts (XPS)", "surface": "fluorinated monoclinic HfO₂(001), with 7.6 bridging F per nm²", "species": "pyridine (pyridine), adsorbed whole. Its N is bonded to 1 Hf of the surface.", "structure_from": "r²SCAN+rVV10 in our DFT code relaxed it, after a search with a learned potential. It's the lowest structure found in which the adsorbate stays whole, and its reactions, which may lead lower, weren't searched for. In that functional it lies at -1.62 eV from the clean slab and the free adsorbate.", "series": ["Core levels after adsorption of pyridine on monoclinic HfO₂(001), changing how the surface is ended"], "slab": "The slab was cut from the bulk crystal, with 4 trilayers, of which the lowest is held. Water was split on it, at places that were sought with the learned potential PET-MAD and ranked in r²SCAN+rVV10, and each OH was then replaced by F. Its back has the same ending, which is held too. Here its cell has 16 F, 56 O, 32 Hf, 5 C, N and 5 H in all, on 1.06 nm², which makes 0.95 of the added species per nm². A form in which half of the F have changed places with O is lower by about 0.01 eV for each F. The clean face is metastable, as a rearranged form of a slab of 104 atoms lies about 0.2 eV lower in r²SCAN+rVV10.", "definition": "A binding energy is the energy that takes one electron out of that atom's core shell, with the other electrons relaxed and the nuclei held, as in the main line of an X-ray photoelectron spectrum (XPS). It counts from the clean face's vacuum level, with the substrate's own lines held where they are on the clean face, as spectra are aligned in practice. A measured spectrum counts from the sample's Fermi level, and so lies several eV lower, so it's the distances between the lines here, the substrate's included, that compare with one. A shift is this line less the other, so that a positive one is a higher binding energy. Its initial-state part is the change in the depth of the shell's Kohn–Sham level without a hole, and its final-state part is the rest, which is negative where the hole is better screened. Satellites, multiplets and vibrations are left out.", "method": "Plane-wave PAW DFT in VASP 6.6.1, in r²SCAN, HSE06 and PBEsol, all on that one structure, with a cutoff of 450 eV, real-space projectors, Gaussian smearing of 0.05 eV, the Γ point, and the Coulomb kernel cut off across the vacuum. The PAW files are F, O, Hf_sv_GW, C, N_GW and H. Each energy is the difference of two self-consistent total energies, with and without the hole (ΔSCF). The hole is spherical and has no spin, and the rest of the core is frozen. The runs have no spin. The electron leaves the slab. Our own classical correction turns the thin slab, with a hole in every cell, into a thick solid with one hole. It treats the hole as a charge in a layered dielectric (after Komsa and Pasquarello, Phys. Rev. Lett. 110, 095505, 2013), whose permittivity is the slab's own answer to a field in r²SCAN. With a hole the bands' fillings are held, with few or no empty bands, so VASP's warnings of too few bands and of their order are expected. The energy is minimised until a step gains under 3 meV, or for at most 16 steps (twice, if those still gain over 30), in PBEsol from the ground state's orbitals, and then in each other functional from the last one's. That aims at the state which grows out of the ground state, though where the hole pulls an empty level down, electrons can drift into it. Charges are Bader's, from critic2, and count the hole's own. They're only a rough guide to a shift, since a hole makes its atom's basin swell, and the border between two atoms of one element moves easily. So a species' gain of Bader electrons overstates what the hole draws from the slab, most of all where its atom is bonded to the surface. A bond here is a distance within about 0.4 Å of the sum of two covalent radii.", "scale": "The calculation gives only differences, so each functional is made to match one measured line of each element, which no shift depends on: N 1s at 405.52 eV in NH3 gas (as given by Jana and Herbert, 2023); C 1s at 290.84 eV in CH4 gas (as given by Wang and Chong, 2025); Hf 4f7/2 at 14.2 eV from the Fermi level in hafnium (as given by the X-Ray Data Booklet), with HSE06 made to match r²SCAN on HfCl4 gas instead; O 1s at 539.9 eV in H2O gas (as given by Ozaki et al., 2016). ", "known_errors": "Our lab check was on OH, water and small molecules on oxides, half of them on TiO₂. r²SCAN missed 14 measured shifts between two lines of one element in one sample by 0.30 eV on average, or 11% of their mean size (HSE06 by 0.31 eV and PBEsol by 0.29 eV), and by 1.1 at most, and had the right sign in 14 of the 14 of 0.2 eV or more. It missed 4 distances between lines of unlike elements by 0.34 eV on average, or 0.16% (HSE06 by 0.26 eV and PBEsol by 0.53 eV), and by 0.5 at most. That met our own marks. It had no case like this one, with such a species on this sort of substrate, so these values' errors may be larger. A transition metal's own line in a compound is less sure: r²SCAN missed 6 measured shifts of Ti, Cr, Fe and Co between gases by 0.45 eV on average, or 18% (HSE06 by 0.30 eV). The scale of Hf is set in a metallic crystal, and carries over to other materials less well. On such scales r²SCAN's binding energies of gases were off from measurements by -0.1 to +0.1 eV for Sn, -1.2 to -0.3 eV for Ti, -1.1 to -0.3 eV for Cr, +0.3 to +0.4 eV for Fe and +0.2 to +0.9 eV for Co (at most 0.3%), and no other element was tested. A distance between such a line and another element's has that error too, and shifts between like compounds should be surer. On the molecules by which we chose the PAW files, r²SCAN's shifts differed on average from those of all-electron PySCF, whose whole core relaxes, by 0.04 eV for N (1%; 8 molecules; 0.02 eV in the final-state part alone), 0.05 eV for C (1%; 10 molecules; 0.03 eV in the final-state part alone), 0.04 eV for Hf (2%; 3 molecules; 0.25 eV in the final-state part alone) and 0.03 eV for O (2%; 8 molecules; 0.05 eV in the final-state part alone). In tests on a few insulators and semiconductors, a line moved by 0.03 eV on average and 0.16 at most with the holes twice as far apart, at the same coverage (21 holes, in PBEsol); by 0.03 eV on average and 0.10 at most with a thicker slab (9 holes, in PBEsol); by 0.01 eV on average and 0.08 at most with a finer k-mesh (15 holes, in PBEsol); by 0.03 eV on average and 0.13 at most with a cutoff of 600 eV and exact projectors (9 holes, in r²SCAN). Between our thin slabs of one compound, the distance of the substrate's own lines from each other varies by up to about 0.4 eV (0.7 in SrTiO₃). No shift of a surface species from a free molecule was checked against measurements, and such a one also has the error of the face's vacuum level. The lines are for this coverage, and include the field of the species in the other cells. In three PBEsol tests outside metals, a quarter of the coverage moved a line by 0.14 to 0.37 eV, or 14 to 27% of the species' change to the vacuum level. A line also depends on its structure: bonds 0.02 Å shorter moved one molecule's Hf 4f by 0.22 eV.", "substrate": {"about": "Its own lines are of a hole on one atom near the clean slab's middle, which is only 5 Å under its outermost atoms, moved by their initial-state shifts to the mean of that element's atoms there.", "binding_energy_eV": {"Hf 4f7/2": {"r²SCAN": 22.56, "HSE06": 22.59, "PBEsol": 22.15}, "O 1s": {"r²SCAN": 536.44, "HSE06": 536.48, "PBEsol": 536.52}}, "standard_deviation_of_those_atoms'_levels_in_r²SCAN_eV": {"Hf": 0.04, "O": 0.17}, "electronic_permittivity_in_the_slab's_middle_in_r²SCAN": 4.3, "change_of_the_vacuum_level_from_the_clean_face's_in_r²SCAN_eV": -1.3}, "lines": [{"line": "N 1s", "atom": "N1", "which_is": "N in pyridine, bonded to 2 C, and to Hf of the surface", "atoms_like_it_with_itself": 1, "bond_lengths_ang": {"C": [1.34, 1.34], "surface Hf": [2.36]}, "height_over_the_clean_face's_outermost_heavy_atom_ang": 1.1, "binding_energy_eV": {"r²SCAN": 405.57, "HSE06": 405.67, "PBEsol": 405.62}, "shifts": [{"from": "free pyridine's N bonded to 2 C", "eV": {"r²SCAN": 0.99, "HSE06": 1.06, "PBEsol": 0.93}, "initial-state_part_in_r²SCAN_eV": 2.35, "final-state_part_in_r²SCAN_eV": -1.36}], "in_r²SCAN": {"bader_charge_without_and_with_the_hole_e": [-1.36, -1.21], "species'_gain_of_bader_electrons_with_the_hole": 0.14, "correction_for_the_hole's_images_already_included_eV": 3.45}}, {"line": "C 1s", "atom": "C2", "which_is": "C in pyridine, bonded to H, N and C", "atoms_like_it_with_itself": 2, "bond_lengths_ang": {"H": [1.08], "N": [1.34], "C": [1.38]}, "height_over_the_clean_face's_outermost_heavy_atom_ang": 1.5, "binding_energy_eV": {"r²SCAN": 291.73, "HSE06": 291.82, "PBEsol": 291.71}, "shifts": [{"from": "free pyridine's C bonded to H, N and C", "eV": {"r²SCAN": 0.39, "HSE06": 0.43, "PBEsol": 0.31}, "initial-state_part_in_r²SCAN_eV": 1.56, "final-state_part_in_r²SCAN_eV": -1.17}], "in_r²SCAN": {"bader_charge_without_and_with_the_hole_e": [0.4, -0.72], "species'_gain_of_bader_electrons_with_the_hole": 0.11, "range_of_the_like_atoms'_initial-state_shifts_from_this_one_eV": [0.0, 0.12], "correction_for_the_hole's_images_already_included_eV": 3.51}}, {"line": "C 1s", "atom": "C3", "which_is": "C in pyridine, bonded to H and 2 C", "atoms_like_it_with_itself": 3, "bond_lengths_ang": {"H": [1.08], "C": [1.38, 1.39]}, "height_over_the_clean_face's_outermost_heavy_atom_ang": 2.9, "binding_energy_eV": {"r²SCAN": 291.17, "HSE06": 291.23, "PBEsol": 291.2}, "shifts": [{"from": "free pyridine's C bonded to H and 2 C (the one at 290.70 eV in r²SCAN, 1.39 and 1.39 Å from its heavy neighbours)", "eV": {"r²SCAN": 0.46, "HSE06": 0.49, "PBEsol": 0.39}, "initial-state_part_in_r²SCAN_eV": 1.47, "final-state_part_in_r²SCAN_eV": -1.01}], "in_r²SCAN": {"bader_charge_without_and_with_the_hole_e": [0.07, -1.22], "species'_gain_of_bader_electrons_with_the_hole": 0.1, "range_of_the_like_atoms'_initial-state_shifts_from_this_one_eV": [-0.02, 0.31], "correction_for_the_hole's_images_already_included_eV": 3.6}}, {"line": "Hf 4f7/2", "atom": "Hf4", "which_is": "surface Hf bonded to 4 O and 2 F, and to N of the species", "atoms_like_it_with_itself": 1, "bond_lengths_ang": {"O": [1.94, 2.05, 2.17, 2.27], "F": [2.1, 2.16], "species N": [2.36]}, "height_over_the_clean_face's_outermost_heavy_atom_ang": -1.0, "binding_energy_eV": {"r²SCAN": 22.58, "HSE06": 22.61, "PBEsol": 22.18}, "shifts": [{"from": "the substrate's own line", "eV": {"r²SCAN": 0.02, "HSE06": 0.02, "PBEsol": 0.03}, "initial-state_part_in_r²SCAN_eV": -0.21, "final-state_part_in_r²SCAN_eV": 0.23}], "in_r²SCAN": {"bader_charge_without_and_with_the_hole_e": [2.66, 2.82], "correction_for_the_hole's_images_already_included_eV": 3.02}}], "agreement_of_the_functionals": {"shifts_whose_sign_they_agree_on": 3, "shifts_whose_sign_they_disagree_on": 0, "other_shifts_within_0.1_eV_of_zero_in_one_or_more": 1, "their_mean_span": "0.09 eV, or 19% of the shifts' mean size"}, "clean_face's_top_atoms'_binding_energies_in_r²SCAN_eV": ["Hf bonded to 4 O and 2 F, 1.1 Å deep: 22.73", "Hf bonded to 5 O and 2 F, 1.4 Å deep: 22.87"], "structure": {"about": "In Å, with z along the outward normal. The atoms with lines are numbered, and the rest of the species and the slab's nearest atoms follow.", "cell_ang": [[10.179, 0.0, 0.0], [0.0, 10.368, 0.0], [0.0, 0.0, 25.0]], "atoms": ["N1 0.00 0.00 0.00", "C2 0.01 1.28 0.41", "C3 1.43 -0.56 1.83", "Hf4 -1.00 -0.43 -2.10", "C 1.48 0.77 2.22", "C 0.74 1.70 1.50", "C 0.69 -0.90 0.71", "H 2.08 1.07 3.07", "H 0.74 2.75 1.77", "H -0.61 1.96 -0.15", "H 0.65 -1.92 0.36", "H 1.98 -1.33 2.36", "O -2.38 0.70 -1.33", "O 0.32 0.96 -2.83", "F -2.01 -1.94 -1.06", "F -1.97 -7.11 -1.13", "F 0.66 -1.79 -1.88", "O -1.54 -1.95 -3.54", "O -2.01 0.59 -3.86", "F 0.65 -6.86 -1.73", "F 3.09 -1.93 -1.13", "O 2.86 0.70 -1.32", "Hf -3.08 2.05 -2.53", "Hf -3.03 -3.12 -2.49", "Hf -0.43 1.66 -4.77", "Hf 2.07 -3.17 -2.55", "Hf -1.00 -5.64 -2.28", "Hf 2.03 2.04 -2.50", "Hf -2.65 -0.95 -5.19"]}, "run_times": ["the ground state of a slab in VASP, in PBEsol and then r²SCAN and then HSE06, with its answer to a field (115 atoms): 2,312 s on 16 vCPUs (AMD EPYC).", "a core hole of a slab in VASP, in PBEsol and then r²SCAN and then HSE06, 4 runs (115 atoms): 1,338 to 2,256 s each on 16 vCPUs (AMD EPYC)."]}